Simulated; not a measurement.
{"step": "SiF3CH3* → CH3* + SiF3*", "face": "PtSi(011)", "about": "Part of a network of reactions for the thermal atomic layer deposition of PtSi on itself. The slab was cut from the crystal at rev-vdW-DF2's lattice (a = 5.657, b = 3.626, c = 5.967 Å), and is 8.2 Å thick, with its lowest 50% of atoms held and Si outermost. In rev-vdW-DF2 it had the lowest surface energy of 37 endings of 9 low-index faces that aren't polar, each in its smallest cell, at chemical potentials midway between those of the film's equilibria with its two neighbouring solids. In rev-vdW-DF2's tests of this slab with Cl, CO and an adatom, a finer k-mesh than the energies' moved an energy of adsorption by up to 0.02 eV (1.4%), and more held layers by 0.11 eV (9.7%), where the percentages are of those energies' mean size.", "method": "Plane-wave PAW DFT in our DFT code. rev-vdW-DF2 made the structures and vibrations, from starts that learned potentials proposed, and r²SCAN+rVV10, optB88-vdW and RPBE are single points on those structures. optB88-vdW is close kin to rev-vdW-DF2, so their agreement shows little, and RPBE has no dispersion, so it binds large fragments too weakly. A star marks what is adsorbed. Each fragment is alone in its cell on a clean face, where a film that grows is crowded and rough. Energies are electronic, with no zero-point energy unless they say so. The slab is Pt48Si48, with its lowest 48 atoms held, in a cell of 1.58 nm² by 27.5 Å, with a dipole correction. Its k-mesh is 2×2 shifted for structures and 2×2 shifted for energies, which are extrapolated from a Gaussian smearing of 0.2 eV. Each energy had a search for lower electronic states. rev-vdW-DF2's also tested for a magnet, and the other methods have spin only where it found one. Wavenumbers are with the slab held still, so by the reduced mass the stretch of a bond to one of its atoms is too low, by up to about half where that atom is much the lighter. Reactants and products are each at their lowest found, and apart, from runs that aren't among those timed here. For a metal complex that any cycle doses, a whole silane, H2, O2, O3 and N2O, that is only among the forms in which it lands from the gas. Free molecules and solids were relaxed in rev-vdW-DF2 too, in cells and meshes of their own, and each method has one cutoff for them and the slab. Atoms count as bonded within 1.22 times the sum of their covalent radii plus 0.1 Å, and hollows of different stacking aren't told apart.", "search": "The learned potential PET-MAD began 18 scans and 40 guesses with the bonds half made, and refined the lowest, which it also tried at 24 other places. Another learned potential climbed from 32 copies of the lowest tops. DFT tried 3 of the lowest paths, and a lower one may exist. Moves between sites and conformers are taken to be faster than the step. One calculator jumped between all these structures, which is the likely cause of any warning on its trajectory's energy.", "known_errors": ["Against 15 barriers of small molecules on Ru, Rh, Ir and NiAl, derived from measurements (three are those of functionals that match molecular beams, one of them RPBE), the mean absolute error was 0.41 eV (46% of the mean size) in rev-vdW-DF2, 0.50 (55%) in r²SCAN+rVV10, 0.35 (39%) in optB88-vdW and 0.16 (18%) in RPBE. On average rev-vdW-DF2 put the 7 from the gas 0.56 eV (77%) too low, the 5 splittings on the surface 0.29 eV (31%) too low and the 3 recombinations 0.28 eV (22%) too high. In rev-vdW-DF2, 29 differences between them of over 0.2 eV (0.87 on average) were 58% off, and 86% had the right sign. So rev-vdW-DF2 missed our pass mark (0.2 eV and 25%, with differences under 50% off and 85% right in sign). RPBE met it. Trends between faces are barely tested. No measured case had a halogen, a precursor or a large ligand, or was on Mo or a silicide.", "A random 162 steps were searched again on PET-MAD alone, about three times as hard and from another seed. In rev-vdW-DF2 its top was over 0.1 eV lower (about 14% of a typical barrier) in 24, and that much higher in 11. Only 10 of the lower ones were converged saddles that lead to the products, and those were at most 0.5 eV lower.", "As a test of the program alone, VASP made r²SCAN+rVV10 single points on the same structures for 1099 steps of smaller fragments without spin. Its barriers differed from our DFT code's by a mean 0.004 eV (0.6% of their mean size), and by at most 0.03."], "outcome": "The top is a saddle that was converged on DFT's forces, with a negative curvature along its mode. DFT relaxations from its two sides gave the structures before and after it. Those could stop at 0.05 eV/Å, so either may be a shelf and no true minimum.", "top_above_the_reactants_eV": {"rev-vdW-DF2": 1.66, "r²SCAN+rVV10": 1.57, "optB88-vdW": 1.75, "RPBE": 1.96, "range": "0.39 eV, 22% of their mean size (0.18 eV without RPBE)"}, "top_above_the_free_molecule_eV": {"rev-vdW-DF2": 1.36, "r²SCAN+rVV10": 1.22, "optB88-vdW": 1.36, "RPBE": 2.1, "range": "0.88 eV, 58% of their mean size (0.14 eV without RPBE)", "signs": "agree"}, "reaction_energy_eV": {"rev-vdW-DF2": -1.08, "r²SCAN+rVV10": -1.34, "optB88-vdW": -1.03, "RPBE": -0.99, "range": "0.35 eV, 32% of their mean size (0.31 eV without RPBE)", "signs": "agree"}, "rates": {"about": "By transition-state theory, at kT/h over the highest in free energy of the top and the two sides, with no tunnelling, diffusion or count of equivalent paths. Where two fragments meet, a constant is per site, and is to be multiplied by both coverages. The adsorbate's atoms vibrate harmonically on a rigid slab, with imaginary modes and those under 50 cm⁻¹ raised to that, which understates the entropy of what is loosely bound.", "°C": [200, 300, 400], "forward": {"rev-vdW-DF2_zero_point_change_to_the_top_eV": -0.04, "rev-vdW-DF2_prefactor_over_the_top_at_300_°C_per_s": "3.8e+11", "log10_rate_constant_per_s": {"rev-vdW-DF2": [-5.6, -2.6, -0.5], "r²SCAN+rVV10": [-4.7, -1.8, 0.2], "optB88-vdW": [-6.6, -3.4, -1.2], "RPBE": [-8.9, -5.3, -2.8], "range": [4.2, 3.5, 3.0], "range_without_RPBE": [1.9, 1.6, 1.4]}}, "backward": {"rev-vdW-DF2_zero_point_change_to_the_top_eV": -0.03, "rev-vdW-DF2_prefactor_over_the_top_at_300_°C_per_s": "2.4e+12", "log10_rate_constant_per_s": {"rev-vdW-DF2": [-16.5, -11.4, -7.9], "r²SCAN+rVV10": [-18.3, -13.0, -9.2], "optB88-vdW": [-16.9, -11.8, -8.2], "RPBE": [-18.8, -13.4, -9.5], "range": [2.3, 2.0, 1.6], "range_without_RPBE": [1.8, 1.6, 1.3]}}, "from_the_gas": {"about": "Of an ideal gas that is trapped at every collision, and then either leaves or takes this step, on 15 sites a nm².", "collisions_per_site_and_s_at_10_Pa": [8100.0, 7300.0, 6800.0], "log10_chance_per_collision": {"rev-vdW-DF2": [-18.5, -15.8, -13.9], "r²SCAN+rVV10": [-17.0, -14.6, -12.9], "optB88-vdW": [-18.4, -15.8, -13.9], "RPBE": [-26.3, -22.3, -19.4], "range": [9.3, 7.7, 6.5], "range_without_RPBE": [1.5, 1.2, 1.0]}}}, "in_rev-vdW-DF2": {"apart": {"SiF3CH3*": "no bond to the slab", "CH3*": "C to 1 Si", "SiF3*": "Si to 1 Si"}, "along_the_path": {"before": {"eV_against_the_top_on_the_structures_mesh": -1.59, "parting_C1–Si5_Å": 1.83, "bonded": "no bond to the slab"}, "top": {"eV_against_the_top_on_the_structures_mesh": 0.0, "parting_C1–Si5_Å": 2.08, "bonded": "C to 1 Si; Si to 1 Si"}, "after": {"eV_against_the_top_on_the_structures_mesh": -2.44, "parting_C1–Si5_Å": 3.67, "bonded": "C to 1 Si; Si to 1 Pt"}}, "at_the_top": {"bonds_to_the_slab_Å": {"C1–Si(s)": [2.32], "Si5–Si(s)": [2.58]}, "own_bonds_Å": {"C1–H2": 1.1, "C1–H3": 1.09, "C1–H4": 1.1, "C1–Si5": 2.08, "Si5–F6": 1.6, "Si5–F7": 1.61, "Si5–F8": 1.6}, "bader_charge_e": -0.18, "bader_charges_e": {"C1": -0.69, "H2": 0.09, "H3": 0.07, "H4": 0.07, "Si5": 2.84, "F6": -0.85, "F7": -0.87, "F8": -0.84}, "work_function_eV": {"clean": 5.07, "with_it": 5.07}, "largest_move_of_a_slab_atom_Å": 0.15, "wavenumbers_cm-1": "223i 33 37 42 87 117 180 244 276 282 322 386 423 616 721 764 843 906 1182 1348 1381 2912 2964 3075", "structure_Å": "C1 0.00 0.00 1.98; H2 0.23 0.44 2.97; H3 -0.79 -0.76 2.06; H4 -0.34 0.86 1.39; Si5 1.86 -0.92 2.15; F6 2.57 0.31 2.87; F7 3.11 -1.82 1.71; F8 1.20 -1.92 3.22; Si(s) 0.83 -0.37 -0.15"}}, "notes": ["SiF3CH3* is taken as it lands from the gas, with no full bond from its Si to the slab. A form with one may be much lower, and may be the one in which it lands on another face.", "In RPBE the reactant lies above the free molecule at this structure, so that method's rates here mean little."], "run_times": ["a search for a fragment's poses with the learned potential PET-MAD (104 atoms): 725 s on 16 vCPUs (Intel Xeon).", "a search for a step's saddles with the learned potential PET-MAD (104 atoms): 2,853 s on 16 vCPUs (Intel Xeon).", "rev-vdW-DF2 search for a saddle and its ends in our DFT code, with the learned potential PET-MAD choosing the steps (104 atoms): 3,262 s on 16 vCPUs (Intel Xeon).", "rev-vdW-DF2 relaxation of a slab in our DFT code (96 atoms): 43 s on 16 vCPUs (AMD EPYC).", "rev-vdW-DF2 single point on a slab in our DFT code, with a search for lower electronic states, 3 runs (96 to 104 atoms): 36 to 480 s each on 16 vCPUs (AMD EPYC, Intel Xeon).", "r²SCAN+rVV10 single point on a slab in our DFT code, with a search for lower electronic states, 2 runs (96 to 104 atoms): 139 to 298 s each on 16 vCPUs (AMD EPYC, Intel Xeon).", "optB88-vdW single point on a slab in our DFT code, with a search for lower electronic states, 2 runs (96 to 104 atoms): 39 to 85 s each on 16 vCPUs (AMD EPYC, Intel Xeon).", "RPBE single point on a slab in our DFT code, with a search for lower electronic states, 2 runs (96 to 104 atoms): 25 to 60 s each on 16 vCPUs (AMD EPYC, Intel Xeon).", "searches for saddles and their ends with a learned potential, and not DFT (104 atoms): 31 s on one shared H100.", "rev-vdW-DF2 force constants of an adsorbate by finite differences in our DFT code, 2 runs (104 atoms): 1,279 to 1,687 s each on 16 vCPUs (Intel Xeon)."]}